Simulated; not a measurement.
{"formula": "CoNi6Zn", "space_group": "P4/mmm", "property": "orbital make-up of the electronic states", "method": {"name": "r²SCAN, with Löwdin's projections of the states", "program": "our DFT code", "known_error": "In our tests on 61 crystals, our DFT code and VASP agreed within 0.05 eV on a centre and 1 point on a share nine times in ten, but another choice of orbitals often changes a share by 10 to 60% of itself, and typically moves a centre by 0.1 eV, or by 0.3 for an early metal's d and 0.7 for a metal's p."}, "notes": ["Our DFT code projects the states on free atoms' orbitals, made orthogonal by Löwdin's method, and our own script averages over energy, so counts and shares are approximate.", "A shell's centre is the mean energy of the middle 80% of its filled states, over all its element's atoms, and its marks are the means around their 10% and 90% points. Its count includes its share of the bonds, so a formally empty shell has one too.", "In our tests against measurement (in arXiv:1505.05245 and arXiv:2007.11150), r²SCAN put the d states of Zn and Cd 1.6 to 3.2 eV too high.", "Energies are from the Fermi level, and states are counted down to −12 eV, or −17 for Zn 3d. A shell may have gaps between its marks, so its centre is a mean and needn't be a level. Weight in a distant band can pull a mark far out, and the centre too.", "Densities of states are of both spins, and are converged to about 5%, except beside narrow peaks and in dips. Those at the Fermi level are averaged over about 0.1 eV, so beside a steep edge they take in its tail.", "The rest of the states lies in shells that aren't named, such as most elements' outer s, or in no orbital, as between the atoms. Most metals' empty p shells aren't projected on, so their neighbours' counts and shares take in part of that weight.", "The remaining notes are on the crystal's structure and ground state.", "r²SCAN puts the magnetic metals Cr, Fe and Co too low in energy beside many of their compounds, so one that has been made can seem unstable, most of all where that element is among its competing phases.", "r²SCAN can give a metal moments that are too large, or that the real one lacks, and can choose the wrong order."], "structure": {"cell": {"a": 3.505, "c": 7.032}, "sites": [["Co", "1a", 0, 0, 0], ["Ni", "1c", 0.5, 0.5, 0], ["Ni", "1d", 0.5, 0.5, 0.5], ["Ni", "4i", 0, 0.5, 0.244], ["Zn", "1b", 0, 0, 0.5]], "relaxed_in": "r²SCAN", "starting_structure": "a calculated one from the Alexandria database"}, "values": {"filled_shells": {"Co 3d": {"electrons_per_atom": 7.7, "centre_eV": -3.07, "lower_mark_eV": -5.0, "upper_mark_eV": -0.8}, "Ni 3d": {"electrons_per_atom": 8.8, "centre_eV": -2.22, "lower_mark_eV": -4.2, "upper_mark_eV": -0.8}, "Zn 3d": {"electrons_per_atom": 10.0, "centre_eV": -7.39, "lower_mark_eV": -7.6, "upper_mark_eV": -6.6}}, "states_at_the_fermi_level_per_eV_per_atom": 0.69, "mean_states_per_eV_per_atom_in_ranges_from_the_fermi_level": {"−1.5 to 0 eV": 1.65, "−0.3 to 0 eV": 0.63, "0 to 0.3 eV": 0.82, "0 to 1.5 eV": 0.66}, "shares_at_the_fermi_level_percent": {"Ni 3d": 63, "Co 3d": 23, "the rest": 14}, "states_at_the_fermi_level_per_eV_per_atom_of_its_element": {"Co 3d": 1.28, "Ni 3d": 0.57, "Zn 3d": 0.012}}, "ground_state": {"method": "r²SCAN", "program": "our DFT code", "energy_above_hull_meV_per_atom": 5, "magnetic_order": "ferromagnetic"}, "notes_on_the_results": {"notes": ["Within 1.5 eV of the Fermi level the density of states, per eV and atom and averaged over about 0.1 eV, is highest (3.09) at −1.35 eV. Within 1.5 eV of the Fermi level it is lowest (0.28) at the upper end of that range."]}, "run_times": {"this_property": ["Our DFT code, r²SCAN single point with density of states (8 atoms, 500 k-points, 3,610-point k-mesh for the density of states, spin-polarised): 33 s on 16 vCPUs (AMD EPYC)."]}}